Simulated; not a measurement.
{"series": "Wet etching of Ge(OGeH₃)₂(OH)–OGeH₃, with 3 further water molecules", "what_changes": "the etchant", "about": "These values are gathered from the members' own records, and the series may have further members that aren't given here. A pair of members is compared in the methods that have both. The methods disagree on it if two put it in opposite orders, each by more than any stated margin, and it's otherwise too close to tell if one is within that margin. Signs are counted likewise. A percentage is null where the mean size is within the margin. Agreement between methods doesn't show that they're right.", "quantities": [{"quantity": "the free-energy barrier at 25 °C, in kJ/mol, as the largest rise from the separate reactants, their complex or an intermediate", "methods_and_checks": ["Each cluster is a free molecule, whose name gives the bond that breaks after a dash, or as atoms 1 and 2 of its SMILES, and one step's rate isn't a film's etch rate. The functionals' values are def2-TZVPD single points by PySCF 2.15.1, in SMD water unless another continuum is named, on B3LYP-D4's structures, which a learned potential proposed, and with B3LYP-D4's vibrations. Any CCSD(T) is Psi4 1.11's DLPNO, with MP2's correction to the basis limit and ωB97M-V's solvation. The separate reactants are the cluster alone, and the etchant with its waters, each at 1 mol/L but for water, which is pure. Every method's barrier is along the path whose top is the lowest found by ωB97M-V, though it may start from a minimum beside that path, and every method's highest free energy is on that same path, which needn't be the lowest by the other methods. These calculations missed their check against measurements. ωB97M-V's barriers are 13 kJ/mol (17%) off on average for molecules in water, and order 49 of 53 clearly different pairs rightly, but its differences are about as far off as the measured ones are large. Against films' etch rates it's 27 kJ/mol (30%) off for Si, Ge and their compounds, and 44 (54%) too low for metals' oxides. It orders only 24 of 35 clear pairs of films rightly, and wrongly makes nitride faster than silica in dilute HF, and Ge slower than Si in H₂O₂.", {"for": ["OH⁻", "H₃O⁺ (hydrolysis)"], "about": "Water's own path also runs in such a bath, so a barrier above water's doesn't mean that this etchant slows the step."}, {"for": ["H₃O⁺ (hydrolysis)"], "about": "H₃O⁺ has to stay beside the bond, and one of its own few waters attacks, so its barrier is probably higher than in a bath. "}, {"for": ["HF with H₃O⁺", "HCl"], "about": "The etchant's parts start together, and the cost of bringing them together from a dilute bath is left out."}], "members": [{"member": "water", "note": "Associative.", "ωB97M-V": 67.6, "PBE0-D3(BJ)": 64.2, "r²SCAN-D4": 48.9, "LC-ωPBE-D3(BJ)": 68.7, "ωB97M-V in C-PCM": 60.4}, {"member": "OH⁻", "note": "Associative.", "ωB97M-V": 40.6, "PBE0-D3(BJ)": 45.6, "r²SCAN-D4": 35.9, "LC-ωPBE-D3(BJ)": 46.1, "ωB97M-V in C-PCM": 35.4}, {"member": "H₃O⁺ (hydrolysis)", "note": "Associative.", "ωB97M-V": 45.0, "PBE0-D3(BJ)": 46.0, "r²SCAN-D4": 39.3, "LC-ωPBE-D3(BJ)": 50.4, "ωB97M-V in C-PCM": 47.9}, {"member": "HF", "note": "Associative.", "ωB97M-V": 45.7, "PBE0-D3(BJ)": 46.9, "r²SCAN-D4": 34.9, "LC-ωPBE-D3(BJ)": 50.9, "ωB97M-V in C-PCM": 39.8}, {"member": "F⁻", "note": "Associative.", "ωB97M-V": 72.4, "PBE0-D3(BJ)": 77.4, "r²SCAN-D4": 62.7, "LC-ωPBE-D3(BJ)": 83.0, "ωB97M-V in C-PCM": 62.9}, {"member": "HF₂⁻", "note": "Associative. Its record lists a doubt.", "ωB97M-V": 45.6, "PBE0-D3(BJ)": 50.5, "r²SCAN-D4": 39.0, "LC-ωPBE-D3(BJ)": 54.4, "ωB97M-V in C-PCM": 38.1}, {"member": "HF with H₃O⁺", "note": "Associative. Its zero leaves out the coming together of HF and H₃O⁺ from a dilute bath, whose free energy is +21 kJ/mol by ωB97M-V at 1 mol/L, from three waters round each.", "ωB97M-V": 29.9, "PBE0-D3(BJ)": 35.8, "r²SCAN-D4": 30.9, "LC-ωPBE-D3(BJ)": 38.3, "ωB97M-V in C-PCM": 34.9}, {"member": "H₃PO₄", "note": "Associative.", "ωB97M-V": 40.4, "PBE0-D3(BJ)": 38.8, "r²SCAN-D4": 32.8, "LC-ωPBE-D3(BJ)": 38.3, "ωB97M-V in C-PCM": 45.6}, {"member": "HCl", "note": "Associative. Its zero leaves out the coming together of Cl⁻ and H₃O⁺ from a dilute bath, whose free energy is +22 kJ/mol by ωB97M-V at 1 mol/L, from three waters round each.", "ωB97M-V": 23.2, "PBE0-D3(BJ)": 30.1, "r²SCAN-D4": 31.7, "LC-ωPBE-D3(BJ)": 28.7, "ωB97M-V in C-PCM": 18.1}, {"member": "H₂O₂, keeping its O–O bond", "note": "Associative.", "ωB97M-V": 70.0, "PBE0-D3(BJ)": 63.6, "r²SCAN-D4": 43.8, "LC-ωPBE-D3(BJ)": 72.7, "ωB97M-V in C-PCM": 68.5}], "agreement": {"margin": 4.0, "all methods": {"on_each_member's_sign": {"agree": 10, "disagree": 0}, "on_each_pair's_order": {"agree": 25, "disagree": 6, "too_close_to_tell": 14}}, "PBE0-D3(BJ) against ωB97M-V": {"on_each_member's_sign": {"agree": 10, "disagree": 0}, "on_each_pair's_order": {"agree": 36, "disagree": 0, "too_close_to_tell": 9}, "mean_difference": 1.85, "mean_absolute_difference_as_percent_of_the_mean_size": 8.6, "mean_absolute_difference_in_changes_between_members_as_percent_of_their_mean_size": 26.7}, "r²SCAN-D4 against ωB97M-V": {"on_each_member's_sign": {"agree": 10, "disagree": 0}, "on_each_pair's_order": {"agree": 30, "disagree": 0, "too_close_to_tell": 15}, "mean_difference": -8.05, "mean_absolute_difference_as_percent_of_the_mean_size": 20.7, "mean_absolute_difference_in_changes_between_members_as_percent_of_their_mean_size": 56.4}, "LC-ωPBE-D3(BJ) against ωB97M-V": {"on_each_member's_sign": {"agree": 10, "disagree": 0}, "on_each_pair's_order": {"agree": 38, "disagree": 0, "too_close_to_tell": 7}, "mean_difference": 5.11, "mean_absolute_difference_as_percent_of_the_mean_size": 11.5, "mean_absolute_difference_in_changes_between_members_as_percent_of_their_mean_size": 22.6}, "ωB97M-V in C-PCM against ωB97M-V": {"on_each_member's_sign": {"agree": 10, "disagree": 0}, "on_each_pair's_order": {"agree": 32, "disagree": 2, "too_close_to_tell": 11}, "mean_difference": -2.88, "mean_absolute_difference_as_percent_of_the_mean_size": 11.4, "mean_absolute_difference_in_changes_between_members_as_percent_of_their_mean_size": 32.4}}}, {"quantity": "the path's highest free energy above the separate reactants at 25 °C, in kJ/mol", "methods_and_checks": ["Each cluster is a free molecule, whose name gives the bond that breaks after a dash, or as atoms 1 and 2 of its SMILES, and one step's rate isn't a film's etch rate. The functionals' values are def2-TZVPD single points by PySCF 2.15.1, in SMD water unless another continuum is named, on B3LYP-D4's structures, which a learned potential proposed, and with B3LYP-D4's vibrations. Any CCSD(T) is Psi4 1.11's DLPNO, with MP2's correction to the basis limit and ωB97M-V's solvation. The separate reactants are the cluster alone, and the etchant with its waters, each at 1 mol/L but for water, which is pure. Every method's barrier is along the path whose top is the lowest found by ωB97M-V, though it may start from a minimum beside that path, and every method's highest free energy is on that same path, which needn't be the lowest by the other methods. These calculations missed their check against measurements. ωB97M-V's barriers are 13 kJ/mol (17%) off on average for molecules in water, and order 49 of 53 clearly different pairs rightly, but its differences are about as far off as the measured ones are large. Against films' etch rates it's 27 kJ/mol (30%) off for Si, Ge and their compounds, and 44 (54%) too low for metals' oxides. It orders only 24 of 35 clear pairs of films rightly, and wrongly makes nitride faster than silica in dilute HF, and Ge slower than Si in H₂O₂.", {"for": ["OH⁻", "H₃O⁺ (hydrolysis)"], "about": "Water's own path also runs in such a bath, so a barrier above water's doesn't mean that this etchant slows the step."}, {"for": ["H₃O⁺ (hydrolysis)"], "about": "H₃O⁺ has to stay beside the bond, and one of its own few waters attacks, so its barrier is probably higher than in a bath. "}, {"for": ["HF with H₃O⁺", "HCl"], "about": "The etchant's parts start together, and the cost of bringing them together from a dilute bath is left out."}], "members": [{"member": "water", "ωB97M-V": 67.6, "PBE0-D3(BJ)": 64.2, "r²SCAN-D4": 48.9, "LC-ωPBE-D3(BJ)": 68.7, "ωB97M-V in C-PCM": 60.4}, {"member": "OH⁻", "ωB97M-V": 36.9, "PBE0-D3(BJ)": 41.0, "r²SCAN-D4": 27.3, "LC-ωPBE-D3(BJ)": 46.1, "ωB97M-V in C-PCM": 18.4}, {"member": "H₃O⁺ (hydrolysis)", "ωB97M-V": 45.0, "PBE0-D3(BJ)": 46.0, "r²SCAN-D4": 39.3, "LC-ωPBE-D3(BJ)": 50.4, "ωB97M-V in C-PCM": 47.9}, {"member": "HF", "ωB97M-V": 45.7, "PBE0-D3(BJ)": 46.9, "r²SCAN-D4": 34.9, "LC-ωPBE-D3(BJ)": 50.9, "ωB97M-V in C-PCM": 39.8}, {"member": "F⁻", "ωB97M-V": 72.4, "PBE0-D3(BJ)": 77.4, "r²SCAN-D4": 62.7, "LC-ωPBE-D3(BJ)": 83.0, "ωB97M-V in C-PCM": 62.9}, {"member": "HF₂⁻", "ωB97M-V": 45.6, "PBE0-D3(BJ)": 50.5, "r²SCAN-D4": 39.0, "LC-ωPBE-D3(BJ)": 54.4, "ωB97M-V in C-PCM": 38.1}, {"member": "HF with H₃O⁺", "ωB97M-V": 29.9, "PBE0-D3(BJ)": 35.8, "r²SCAN-D4": 30.9, "LC-ωPBE-D3(BJ)": 38.3, "ωB97M-V in C-PCM": 34.9}, {"member": "H₃PO₄", "ωB97M-V": 40.4, "PBE0-D3(BJ)": 33.9, "r²SCAN-D4": 27.5, "LC-ωPBE-D3(BJ)": 38.3, "ωB97M-V in C-PCM": 45.6}, {"member": "HCl", "ωB97M-V": 23.2, "PBE0-D3(BJ)": 30.1, "r²SCAN-D4": 31.7, "LC-ωPBE-D3(BJ)": 28.7, "ωB97M-V in C-PCM": 18.1}, {"member": "H₂O₂, keeping its O–O bond", "ωB97M-V": 70.0, "PBE0-D3(BJ)": 63.6, "r²SCAN-D4": 43.8, "LC-ωPBE-D3(BJ)": 72.7, "ωB97M-V in C-PCM": 68.5}], "agreement": {"margin": 4.0, "all methods": {"on_each_member's_sign": {"agree": 10, "disagree": 0}, "on_each_pair's_order": {"agree": 27, "disagree": 9, "too_close_to_tell": 9}}, "PBE0-D3(BJ) against ωB97M-V": {"on_each_member's_sign": {"agree": 10, "disagree": 0}, "on_each_pair's_order": {"agree": 37, "disagree": 0, "too_close_to_tell": 8}, "mean_difference": 1.27, "mean_absolute_difference_as_percent_of_the_mean_size": 9.5, "mean_absolute_difference_in_changes_between_members_as_percent_of_their_mean_size": 29.5}, "r²SCAN-D4 against ωB97M-V": {"on_each_member's_sign": {"agree": 10, "disagree": 0}, "on_each_pair's_order": {"agree": 32, "disagree": 2, "too_close_to_tell": 11}, "mean_difference": -9.07, "mean_absolute_difference_as_percent_of_the_mean_size": 23.0, "mean_absolute_difference_in_changes_between_members_as_percent_of_their_mean_size": 55.8}, "LC-ωPBE-D3(BJ) against ωB97M-V": {"on_each_member's_sign": {"agree": 10, "disagree": 0}, "on_each_pair's_order": {"agree": 38, "disagree": 0, "too_close_to_tell": 7}, "mean_difference": 5.48, "mean_absolute_difference_as_percent_of_the_mean_size": 12.4, "mean_absolute_difference_in_changes_between_members_as_percent_of_their_mean_size": 23.6}, "ωB97M-V in C-PCM against ωB97M-V": {"on_each_member's_sign": {"agree": 10, "disagree": 0}, "on_each_pair's_order": {"agree": 32, "disagree": 3, "too_close_to_tell": 10}, "mean_difference": -4.21, "mean_absolute_difference_as_percent_of_the_mean_size": 14.3, "mean_absolute_difference_in_changes_between_members_as_percent_of_their_mean_size": 43.1}}}, {"quantity": "the free energy of the whole reaction with the neutral reagent, between separate molecules with no explicit water at 25 °C, in kJ/mol", "methods_and_checks": ["Each cluster is a free molecule, whose name gives the bond that breaks after a dash, or as atoms 1 and 2 of its SMILES, and one step's rate isn't a film's etch rate. The functionals' values are def2-TZVPD single points by PySCF 2.15.1, in SMD water unless another continuum is named, on B3LYP-D4's structures, which a learned potential proposed, and with B3LYP-D4's vibrations. Any CCSD(T) is Psi4 1.11's DLPNO, with MP2's correction to the basis limit and ωB97M-V's solvation. The separate reactants are the cluster alone, and the etchant with its waters, each at 1 mol/L but for water, which is pure.", "Against eight measured equilibria, ωB97M-V's net reactions are 28 kJ/mol (109%) too favourable for the four in which HF replaces a borate's OH, and 6 (47%) off on average for the rest.", {"for": ["HF"], "about": "Against the NBS tables (Wagman et al., J. Phys. Chem. Ref. Data 11, Suppl. 2, 1982), ωB97M-V in SMD hydrates a lone HF 14 kJ/mol (43%) too weakly, and a water 4 kJ/mol (16%) too strongly, which by itself makes the side with HF too high."}], "members": [{"member": "water", "ωB97M-V": -2.0, "PBE0-D3(BJ)": -1.8, "r²SCAN-D4": -4.1, "LC-ωPBE-D3(BJ)": 1.1, "ωB97M-V in C-PCM": -1.7}, {"member": "HF", "ωB97M-V": -26.8, "PBE0-D3(BJ)": -25.2, "r²SCAN-D4": -30.1, "LC-ωPBE-D3(BJ)": -23.2, "ωB97M-V in C-PCM": -22.5}, {"member": "H₃PO₄", "ωB97M-V": -4.0, "PBE0-D3(BJ)": -7.7, "r²SCAN-D4": -4.9, "LC-ωPBE-D3(BJ)": -5.3, "ωB97M-V in C-PCM": 8.2}, {"member": "HCl", "ωB97M-V": -31.8, "PBE0-D3(BJ)": -36.6, "r²SCAN-D4": -33.9, "LC-ωPBE-D3(BJ)": -27.8, "ωB97M-V in C-PCM": -25.7}, {"member": "H₂O₂, keeping its O–O bond", "ωB97M-V": 15.3, "PBE0-D3(BJ)": 16.4, "r²SCAN-D4": 11.0, "LC-ωPBE-D3(BJ)": 20.8, "ωB97M-V in C-PCM": 18.5}], "agreement": {"margin": 4.0, "all methods": {"on_each_member's_sign": {"agree": 3, "disagree": 1, "too_close_to_tell": 1}, "on_each_pair's_order": {"agree": 8, "disagree": 1, "too_close_to_tell": 1}}, "PBE0-D3(BJ) against ωB97M-V": {"on_each_member's_sign": {"agree": 3, "disagree": 0, "too_close_to_tell": 2}, "on_each_pair's_order": {"agree": 9, "disagree": 0, "too_close_to_tell": 1}, "mean_difference": -1.12, "mean_absolute_difference_as_percent_of_the_mean_size": 14.3, "mean_absolute_difference_in_changes_between_members_as_percent_of_their_mean_size": 14.8}, "r²SCAN-D4 against ωB97M-V": {"on_each_member's_sign": {"agree": 3, "disagree": 0, "too_close_to_tell": 2}, "on_each_pair's_order": {"agree": 8, "disagree": 0, "too_close_to_tell": 2}, "mean_difference": -2.54, "mean_absolute_difference_as_percent_of_the_mean_size": 15.9, "mean_absolute_difference_in_changes_between_members_as_percent_of_their_mean_size": 6.7}, "LC-ωPBE-D3(BJ) against ωB97M-V": {"on_each_member's_sign": {"agree": 3, "disagree": 0, "too_close_to_tell": 2}, "on_each_pair's_order": {"agree": 9, "disagree": 0, "too_close_to_tell": 1}, "mean_difference": 2.98, "mean_absolute_difference_as_percent_of_the_mean_size": 21.9, "mean_absolute_difference_in_changes_between_members_as_percent_of_their_mean_size": 12.2}, "ωB97M-V in C-PCM against ωB97M-V": {"on_each_member's_sign": {"agree": 3, "disagree": 0, "too_close_to_tell": 2}, "on_each_pair's_order": {"agree": 8, "disagree": 0, "too_close_to_tell": 2}, "mean_difference": 5.22, "mean_absolute_difference_as_percent_of_the_mean_size": 32.7, "mean_absolute_difference_in_changes_between_members_as_percent_of_their_mean_size": 22.4}}}]}